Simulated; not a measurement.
{"formula": "Ag3Al4", "space_group": "Imm2", "property": "orbital make-up of the electronic states", "method": {"name": "r²SCAN, with Löwdin's projections of the states", "program": "our DFT code", "known_error": "In our tests on 61 crystals, our DFT code and VASP agreed within 0.05 eV on a centre and 1 point on a share nine times in ten, but another choice of orbitals often changes a share by 10 to 60% of itself, and typically moves a centre by 0.1 eV, or by 0.3 for an early metal's d and 0.7 for a metal's p."}, "notes": ["Our DFT code projects the states on free atoms' orbitals, made orthogonal by Löwdin's method, and our own script averages over energy, so counts and shares are approximate.", "A shell's centre is the mean energy of the middle 80% of its filled states, over all its element's atoms, and its marks are the means around their 10% and 90% points. Its count includes its share of the bonds, so a formally empty shell has one too.", "Energies are from the Fermi level, and states are counted down to −12 eV, or −17 for Al 3p. A shell may have gaps between its marks, so its centre is a mean and needn't be a level. Weight in a distant band can pull a mark far out, and the centre too.", "Densities of states are of both spins, and are converged to about 5%, except beside narrow peaks and in dips. Those at the Fermi level are averaged over about 0.1 eV, so beside a steep edge they take in its tail."], "caution": "Some of these results are doubtful; see the notes after them.", "structure": {"cell": {"a": 2.948, "b": 3.931, "c": 19.802}, "sites": [["Ag", "2a", 0, 0, 0], ["Ag", "2a", 0, 0, 0.1442], ["Ag", "2a", 0, 0, 0.4216], ["Al", "2a", 0, 0, 0.2838], ["Al", "2a", 0, 0, 0.5671], ["Al", "2a", 0, 0, 0.7141], ["Al", "2a", 0, 0, 0.8551]], "relaxed_in": "r²SCAN", "starting_structure": "a calculated one from the Alexandria database"}, "values": {"filled_shells": {"Ag 4d": {"electrons_per_atom": 9.8, "centre_eV": -5.78, "lower_mark_eV": -7.0, "upper_mark_eV": -4.4}, "Al 3p": {"electrons_per_atom": 2.3, "centre_eV": -4.27, "lower_mark_eV": -8.4, "upper_mark_eV": -0.8}}, "states_at_the_fermi_level_per_eV_per_atom": 0.35, "mean_states_per_eV_per_atom_in_ranges_from_the_fermi_level": {"−1.5 to 0 eV": 0.29, "−0.3 to 0 eV": 0.36, "0 to 0.3 eV": 0.31, "0 to 1.5 eV": 0.32}, "shares_at_the_fermi_level_percent": {"Al 3p": 49, "Ag 4d": 9, "the rest": 42}, "states_at_the_fermi_level_per_eV_per_atom_of_its_element": {"Ag 4d": 0.069, "Al 3p": 0.3}}, "ground_state": {"method": "r²SCAN", "program": "our DFT code", "energy_above_hull_meV_per_atom": 46, "magnetic_order": "none"}, "notes_on_the_results": {"notes": ["Within 1.5 eV of the Fermi level the density of states, per eV and atom and averaged over about 0.1 eV, is highest (0.37) at −0.20 eV. Within 1.5 eV of the Fermi level it is lowest (0.26) at −0.65 eV.", "The rest of the states lies in shells that aren't named, such as most elements' outer s, or in no orbital, as between the atoms. At the Fermi level it is so large that the named shells are a poor description. Most metals' empty p shells aren't projected on, so their neighbours' counts and shares take in part of that weight.", "The remaining notes are on the crystal's structure and ground state.", "Another structure of this formula, one from Alexandria in space group R-3m, lies 31 meV per atom below the crystal."]}, "run_times": {"this_property": ["Our DFT code, r²SCAN single point with density of states (7 atoms, 12×12×12 k-mesh, 22×22×22 k-mesh for the density of states): 1.7 min on 16 vCPUs (Intel Xeon)."]}}